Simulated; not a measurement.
{"formula": "Sc7Al", "space_group": "Fm-3m", "property": "Bader charges", "method": {"name": "r²SCAN, with Bader's analysis of the density", "program": "our DFT code", "known_error": "In our tests on over 100 crystals, our DFT code's and VASP's mean charges of an element differed by 0.01 e in the median, and by about 0.3 e at most, in perchlorates, where our DFT code's match a calculation with all the electrons."}, "notes": ["A Bader charge is not an oxidation state: in a salt it's usually smaller, and in an alloy it also counts how the atoms share the space.", "Our own script averages the atoms' charges, and gives any maximum of the density on a bond between two like atoms of a non-metal or metalloid to those atoms.", "Electrons between the atoms, as in an electride, count as an atom's unless the density has a maximum there."], "caution": "Some of these results are doubtful; see the notes after them.", "structure": {"cell": {"a": 9.093}, "sites": [["Sc", "4a", 0, 0, 0], ["Sc", "24d", 0, 0.25, 0.25], ["Al", "4b", 0.5, 0.5, 0.5]], "relaxed_in": "r²SCAN", "starting_structure": "a calculated one from the Alexandria database"}, "values": {"mean_charges_e": {"Sc": null, "Al": -2.44}, "mean_basin_volumes_Å3": {"Sc": 18.8, "Al": 40.1}, "electrons_outside_the_atoms_per_formula_unit": null}, "ground_state": {"method": "r²SCAN", "program": "our DFT code", "energy_above_hull_meV_per_atom": 110, "magnetic_order": "none"}, "notes_on_the_results": {"notes": ["The density has maxima away from the nuclei, whose 2.06 electrons per formula unit belong to no atom.", "Some are so faint that a small change of the density could remove them. Sc has +0.64 e with them and about +0.35 without, so its charge is not settled.", "The basins leave out 9% of the cell, where the density is under 0.001 electrons per bohr³ or belongs to no atom."]}, "run_times": {"this_property": ["Our DFT code, r²SCAN single point with Bader charges (8 atoms, 8×8×8 k-mesh): 56 s on 4 vCPUs (Intel Xeon)."]}}